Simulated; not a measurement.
{"formula": "Cu3NbSe4", "space_group": "P-43m", "property": "relaxed structure and ground state", "method": {"name": "r²SCAN", "program": "VASP 6.6.1", "in_general": "The crystal is relaxed with density functional theory in VASP, a plane-wave PAW code, using r²SCAN, a meta-GGA functional, with spin. DFT starts from a learned potential's guess (PET-MAD or PET-OMat) where that lies near the starting structure, and from the starting structure too where the guess goes far. A few collinear magnetic orders are tried wherever a moment survives, and the relaxation keeps the starting symmetry unless such an order lowers it. All this is at 0 K, for perfectly ordered crystals, without zero-point energy, spin–orbit coupling, a Hubbard U or long-range dispersion forces. VASP gives the energies, forces and stresses, and our own optimiser moves the atoms and the cell, with the stress corrected for the finite cutoff."}, "values": {"volume_Å3_per_atom": 22.66, "density_g_per_cm3": 5.49, "formation_energy_eV_per_atom": -0.614, "cohesive_energy_eV_per_atom": 4.14, "band_gap_eV": 1.54, "least_direct_gap_eV": 1.98, "magnetic_order": "none"}, "structure": {"cell": {"a": 5.659}, "sites": [["Cu", "3c", 0, 0.5, 0.5], ["Nb", "1b", 0.5, 0.5, 0.5], ["Se", "4e", 0.2505, 0.2505, 0.2505]], "relaxed_in": "r²SCAN", "starting_structure": "a calculated one from the Materials Project", "before_relaxation": {"space_group": "P-43m", "cell": {"a": 5.665}, "sites": [["Cu", "3c", 0, 0.5, 0.5], ["Nb", "1b", 0.5, 0.5, 0.5], ["Se", "4e", 0.2499, 0.2499, 0.2499]]}}, "notes_on_the_results": {"notes": ["Relaxed Cu₃NbSe₄: space group P-43m, 8 atoms in the primitive cell, 22.66 Å³ per atom, 5.49 g/cm³", "Neighbours: Cu has 4 Se at 2.45 Å and 2 Nb at 2.83 Å [CuSe₄ tetrahedron]. Nb has 4 Se at 2.45 Å and 6 Cu at 2.83 Å [NbSe₄ tetrahedron]. Se has 1 Nb at 2.45 Å and 3 Cu at 2.45 Å.", "Formation energy: −0.614 eV per atom, from fcc Cu (space group Fm-3m), bcc Nb (space group Im-3m) and trigonal Se (space group P3_121).", "Magnetism: no moments survive from a start with parallel spins.", "Band gap (r²SCAN): 1.54 eV, indirect, from R to X. The least direct gap is 1.98 eV, at X."]}, "run_times": {"this_calculation": ["VASP, r²SCAN single point, 2 runs (8 atoms): 76 s (108 k-points) and 95 s (32 k-points, spin-polarised, light settings) on 4 vCPUs (AMD EPYC).", "The learned potential PET-OMat, finite-difference Hessian to precondition DFT's relaxation (8 atoms): 10 s on 4 vCPUs (AMD EPYC).", "VASP, r²SCAN relaxation (8 atoms, 32 k-points, 3 steps): 2.4 min on 4 vCPUs (AMD EPYC).", "VASP, r²SCAN single point with band energies (8 atoms, 54 k-points, bands at 42 k-points): 2.5 min on 4 vCPUs (AMD EPYC).", "Together these used 32 vCPU-minutes."]}}